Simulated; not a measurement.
{"material": "amorphous Ga₀.₆Nb₀.₄O₁.₉ on Si", "family": "amorphous insulators on silicon, germanium and other cubic channels", "design": {"channel": "Si", "host": "Ga", "guest": "Nb", "share": 0.4, "nitrogen": 0}, "what": "one cell of amorphous Ga₀.₆Nb₀.₄O₁.₉", "formula": "Ga23Nb15O72", "method": "Quenched from the melt with the learned potential PET-MAD, which also gave the vibrations, and relaxed with its cell in r²SCAN (our DFT code). The gap with vibrations is from one snapshot, so its difference from the gap at rest is noisy. A gap is at Γ. It passes over one filled level for every 20 anions, and up to as many empty ones that are spread over fewer than ten atoms. The optical permittivity is from r²SCAN in VASP.", "check_against_measurements": {"summary": "This method failed its check, against internal photoemission from one group on 12 channels and photoemission from seven groups on silicon. Between channels, a change in the insulator's conduction edge over the channel's valence edge was 0.68 eV off (root mean square), where 0.5 was allowed and predicting no change gives 0.70. A change of insulator was 0.69 eV off for electrons, against 0.64, and 0.87 for holes, against 0.92. Without silica, both were about twice as far off as predicting no change. Against internal photoemission, the conduction edges of insulators other than silica lay 0.5 eV too low on silicon, on average, and 0.5 eV too high on germanium. Barriers for holes were 0.7 eV too high on average, and Al₂O₃'s and HfO₂'s on silicon 0.9 to 2.3 eV too high. Nine of the alloy channels weren't compared, SiGe among them. The channel's gap, which the barrier for electrons subtracts, is unchecked, as are the density, the permittivity and the bonds.", "properties": {}}, "caveats": ["By our own rule, a cell is partly crystallised if its cations' strongest Bragg peak is over half a perfect crystal's. Glassy ones have 0.15 to 0.4 of it, and some lie between.", "The hybrid's gaps of these glasses can miss those of real films by about 2 eV either way. Silica's is 9.9 eV against a measured 8.9 (Afanas'ev and Stesmans, 2000)."], "quench_ps": 14.7, "partly_crystallised": false, "density_g_cm3": 3.972, "optical_permittivity_zz": 3.282, "gap_ev": {"r2scan": 3.46, "hse06": 4.549, "dielectric_dependent_pbe0": 5.843, "dielectric_dependent_pbe0_with_vibrations": 5.734}, "cations": {"Ga": {"anions_around": 4.217, "median_bond_angstrom": 1.859}, "Nb": {"anions_around": 5.467, "median_bond_angstrom": 1.951}}, "largest_force_left_ev_angstrom": 0.045, "structure_from_learned_potential": {"lattice_angstrom": [[12.099, 0.0, 0.0], [0.0, 12.099, 0.0], [0.0, 0.0, 12.099]], "sites_fractional": [["Ga", 0.2501, 0.1883, 0.4683], ["O", 0.8798, 0.4983, 0.3873], ["O", 0.2633, 0.9103, 0.7499], ["Nb", 0.6682, 0.7391, 0.4868], ["O", 0.0841, 0.4638, 0.2814], ["Nb", 0.4519, 0.5775, 0.6318], ["O", 0.7629, 0.7403, 0.7427], ["O", 0.0338, 0.6655, 0.417], ["O", 0.512, 0.8617, 0.7332], ["O", 0.5909, 0.7324, 0.9138], ["O", 0.6991, 0.5902, 0.4419], ["O", 0.3574, 0.7272, 0.8716], ["O", 0.7077, 0.2542, 0.1571], ["Nb", 0.0761, 0.3034, 0.251], ["O", 0.4414, 0.927, 0.2587], ["Ga", 0.6832, 0.4409, 0.4868], ["O", 0.2875, 0.0837, 0.5923], ["Nb", 0.4335, 0.0961, 0.2401], ["O", 0.3334, 0.4016, 0.9356], ["O", 0.1814, 0.497, 0.7506], ["Nb", 0.0263, 0.5151, 0.4155], ["O", 0.2902, 0.7246, 0.3296], ["O", 0.5866, 0.6834, 0.6144], ["Nb", 0.6921, 0.6914, 0.0344], ["O", 0.4424, 0.9353, 0.958], ["Ga", 0.0523, 0.2151, 0.6614], ["O", 0.3546, 0.4487, 0.6212], ["Ga", 0.9025, 0.4186, 0.6469], ["O", 0.5897, 0.7634, 0.3584], ["Nb", 0.3626, 0.5554, 0.9079], ["O", 0.6611, 0.6066, 0.1644], ["O", 0.025, 0.4596, 0.569], ["O", 0.5764, 0.1051, 0.3315], ["Ga", 0.3711, 0.8124, 0.7397], ["Ga", 0.3617, 0.3332, 0.3215], ["O", 0.1359, 0.0242, 0.9913], ["Ga", 0.3703, 0.1341, 0.707], ["Ga", 0.9245, 0.7627, 0.3813], ["O", 0.2035, 0.5655, 0.953], ["O", 0.8588, 0.0423, 0.4108], ["O", 0.3623, 0.1092, 0.102], ["O", 0.7302, 0.2022, 0.4064], ["Ga", 0.4249, 0.0857, 0.9645], ["O", 0.3538, 0.6913, 0.6438], ["O", 0.1835, 0.3591, 0.1226], ["Nb", 0.7071, 0.0294, 0.3872], ["Ga", 0.9055, 0.3785, 0.8699], ["O", 0.9928, 0.6775, 0.8194], ["O", 0.2166, 0.2882, 0.3433], ["O", 0.191, 0.9229, 0.2175], ["Ga", 0.6205, 0.7662, 0.7627], ["Ga", 0.8112, 0.9372, 0.121], ["O", 0.5768, 0.0695, 0.1269], ["Ga", 0.4553, 0.333, 0.5886], ["O", 0.8147, 0.7785, 0.4877], ["O", 0.9519, 0.1549, 0.5603], ["Ga", 0.3121, 0.8401, 0.238], ["O", 0.8022, 0.362, 0.5479], ["O", 0.336, 0.7826, 0.1018], ["O", 0.7918, 0.8017, 0.0628], ["O", 0.7789, 0.6042, 0.9477], ["Nb", 0.1795, 0.3916, 0.9783], ["Ga", 0.849, 0.6413, 0.8133], ["O", 0.8396, 0.6883, 0.2777], ["O", 0.9577, 0.3063, 0.7394], ["O", 0.1299, 0.0903, 0.4344], ["O", 0.3261, 0.1177, 0.8507], ["O", 0.567, 0.7967, 0.1055], ["Nb", 0.0105, 0.0085, 0.4677], ["Ga", 0.192, 0.4374, 0.6139], ["O", 0.2024, 0.52, 0.4746], ["O", 0.4786, 0.2273, 0.6885], ["O", 0.4774, 0.2642, 0.2472], ["O", 0.3322, 0.1068, 0.3448], ["O", 0.027, 0.4498, 0.9306], ["Ga", 0.8663, 0.2418, 0.4645], ["O", 0.1153, 0.1472, 0.2067], ["Ga", 0.8335, 0.336, 0.1046], ["Ga", 0.1738, 0.1166, 0.8816], ["O", 0.7145, 0.9377, 0.2496], ["Ga", 0.0894, 0.572, 0.8428], ["O", 0.4437, 0.6009, 0.0206], ["Ga", 0.5773, 0.8563, 0.2407], ["O", 0.0021, 0.8897, 0.3695], ["O", 0.3534, 0.4786, 0.2819], ["O", 0.3874, 0.2802, 0.4655], ["O", 0.1094, 0.0991, 0.7449], ["Nb", 0.4412, 0.7891, 0.9956], ["O", 0.808, 0.308, 0.9593], ["O", 0.6658, 0.4104, 0.3373], ["Nb", 0.0983, 0.0145, 0.1402], ["O", 0.1435, 0.2595, 0.9121], ["O", 0.0584, 0.9337, 0.5916], ["O", 0.1739, 0.2827, 0.5917], ["O", 0.4408, 0.5925, 0.4633], ["Nb", 0.3148, 0.5842, 0.3842], ["O", 0.8489, 0.4886, 0.7685], ["O", 0.5659, 0.4388, 0.5794], ["Ga", 0.631, 0.2653, 0.2958], ["O", 0.5536, 0.1616, 0.9304], ["O", 0.8316, 0.4699, 0.1701], ["Ga", 0.1802, 0.9875, 0.6599], ["O", 0.9683, 0.2868, 0.1419], ["O", 0.7708, 0.042, 0.0175], ["O", 0.6553, 0.9318, 0.4858], ["Nb", 0.6632, 0.1475, 0.0376], ["O", 0.4689, 0.552, 0.786], ["O", 0.952, 0.9701, 0.1532], ["Nb", 0.7636, 0.5543, 0.2741], ["O", 0.9785, 0.288, 0.3715]]}, "structure_after_r2scan": {"lattice_angstrom": [[11.769, -0.528, 0.244], [-0.528, 11.978, 0.31], [0.244, 0.31, 12.343]], "sites_fractional": [["Ga", 0.2498, 0.1943, 0.4749], ["O", 0.88, 0.4877, 0.3683], ["O", 0.3009, 0.9384, 0.7289], ["Nb", 0.6711, 0.7431, 0.4695], ["O", 0.1327, 0.4846, 0.2988], ["Nb", 0.4351, 0.5815, 0.6088], ["O", 0.749, 0.6931, 0.7268], ["O", 0.0337, 0.6525, 0.4242], ["O", 0.5308, 0.8491, 0.7207], ["O", 0.6019, 0.7613, 0.9117], ["O", 0.7057, 0.5915, 0.4327], ["O", 0.3612, 0.7416, 0.8699], ["O", 0.7165, 0.2515, 0.1681], ["Nb", 0.0986, 0.3126, 0.2547], ["O", 0.4341, 0.9211, 0.259], ["Ga", 0.6814, 0.4414, 0.4871], ["O", 0.2776, 0.0947, 0.5933], ["Nb", 0.4298, 0.0932, 0.2415], ["O", 0.3386, 0.412, 0.9241], ["O", 0.1503, 0.4718, 0.7576], ["Nb", 0.0223, 0.4986, 0.4225], ["O", 0.277, 0.7066, 0.309], ["O", 0.5768, 0.6851, 0.5889], ["Nb", 0.6821, 0.6959, 0.0345], ["O", 0.4564, 0.9629, 0.9426], ["Ga", 0.0344, 0.1982, 0.6682], ["O", 0.3495, 0.4368, 0.6457], ["Ga", 0.8801, 0.3984, 0.6595], ["O", 0.5895, 0.7558, 0.3456], ["Nb", 0.3821, 0.5714, 0.8991], ["O", 0.654, 0.6162, 0.1737], ["O", 0.0052, 0.4516, 0.5757], ["O", 0.5753, 0.0995, 0.3346], ["Ga", 0.381, 0.8128, 0.7284], ["Ga", 0.3885, 0.3366, 0.3273], ["O", 0.1331, 0.0287, 0.0003], ["Ga", 0.3744, 0.0964, 0.7103], ["Ga", 0.9397, 0.7564, 0.3801], ["O", 0.2109, 0.5687, 0.9364], ["O", 0.8667, 0.0382, 0.3967], ["O", 0.3562, 0.1093, 0.1063], ["O", 0.7436, 0.1968, 0.4003], ["Ga", 0.4242, 0.1085, 0.9679], ["O", 0.3387, 0.6878, 0.65], ["O", 0.1914, 0.3773, 0.1205], ["Nb", 0.7097, 0.0269, 0.3771], ["Ga", 0.9106, 0.3584, 0.8745], ["O", 0.9876, 0.6695, 0.8204], ["O", 0.2329, 0.2929, 0.3456], ["O", 0.1895, 0.9216, 0.2133], ["Ga", 0.6095, 0.7307, 0.7598], ["Ga", 0.8099, 0.9407, 0.1139], ["O", 0.5737, 0.0781, 0.1299], ["Ga", 0.4516, 0.3269, 0.6045], ["O", 0.8251, 0.7884, 0.4777], ["O", 0.9343, 0.1441, 0.5666], ["Ga", 0.303, 0.8321, 0.2219], ["O", 0.7879, 0.3513, 0.5512], ["O", 0.3364, 0.794, 0.0854], ["O", 0.7971, 0.8029, 0.0603], ["O", 0.7584, 0.6039, 0.9503], ["Nb", 0.1816, 0.3967, 0.9731], ["Ga", 0.8382, 0.6211, 0.8148], ["O", 0.855, 0.6938, 0.2726], ["O", 0.9387, 0.2831, 0.7478], ["O", 0.1196, 0.0998, 0.4392], ["O", 0.3253, 0.1282, 0.8541], ["O", 0.5663, 0.8098, 0.0991], ["Nb", 0.0026, 0.9995, 0.4733], ["Ga", 0.1805, 0.4277, 0.6237], ["O", 0.1964, 0.5077, 0.4889], ["O", 0.4859, 0.2039, 0.6797], ["O", 0.4863, 0.262, 0.2464], ["O", 0.3295, 0.1048, 0.3501], ["O", 0.0213, 0.4436, 0.9436], ["Ga", 0.8725, 0.2444, 0.4692], ["O", 0.1157, 0.1605, 0.2111], ["Ga", 0.8414, 0.3488, 0.1153], ["Ga", 0.1697, 0.1233, 0.8831], ["O", 0.7121, 0.9439, 0.2423], ["Ga", 0.085, 0.5693, 0.8427], ["O", 0.4619, 0.6093, 0.0116], ["Ga", 0.5692, 0.8561, 0.2351], ["O", 0.0246, 0.8904, 0.3755], ["O", 0.3801, 0.4817, 0.2786], ["O", 0.3949, 0.2886, 0.4729], ["O", 0.0996, 0.0887, 0.7563], ["Nb", 0.4526, 0.8153, 0.9818], ["O", 0.8119, 0.2935, 0.9809], ["O", 0.6585, 0.4064, 0.3439], ["Nb", 0.1027, 0.0224, 0.1477], ["O", 0.1319, 0.2589, 0.9222], ["O", 0.0479, 0.9288, 0.603], ["O", 0.159, 0.2771, 0.5942], ["O", 0.4075, 0.5901, 0.4617], ["Nb", 0.2861, 0.5622, 0.3599], ["O", 0.8428, 0.4653, 0.7836], ["O", 0.5602, 0.4475, 0.5818], ["Ga", 0.6376, 0.2593, 0.3017], ["O", 0.5635, 0.1904, 0.941], ["O", 0.8241, 0.4868, 0.1574], ["Ga", 0.1716, 0.9888, 0.6648], ["O", 0.9707, 0.313, 0.173], ["O", 0.7712, 0.0478, 0.0154], ["O", 0.6527, 0.9193, 0.4761], ["Nb", 0.6752, 0.1602, 0.0386], ["O", 0.4893, 0.5911, 0.7765], ["O", 0.951, 0.9726, 0.162], ["Nb", 0.7626, 0.5602, 0.2695], ["O", 0.0019, 0.312, 0.3901]]}, "run_times": ["r²SCAN and HSE06 on the channel's crystal in our DFT code (8 atoms): 26 s on 16 vCPUs (Intel Xeon).", "melt, quench and vibrations of the glass with PET-MAD, 6 runs (110 atoms): 2,118 to 2,703 s each on 4 vCPUs (AMD EPYC).", "r²SCAN relaxation of the glass in our DFT code, 6 runs (110 atoms): 186 to 774 s each on 16 vCPUs (AMD EPYC, Intel Xeon).", "levels of the glass in our DFT code, once with HSE06 and twice with dielectric-dependent PBE0, 6 runs (110 atoms): 382 to 676 s each on 16 vCPUs (AMD EPYC, Intel Xeon).", "melt and quench of the insulator on the channel with PET-MAD, 10 runs (226 atoms): 1,170 to 1,591 s each on 16 vCPUs (AMD EPYC).", "r²SCAN relaxation of the stack in our DFT code, 10 runs (226 atoms): 183 to 488 s each on 16 vCPUs (AMD EPYC, Intel Xeon)."]}